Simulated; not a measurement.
{"formula": "Ba4OCl6", "space_group": "P6_3mc", "property": "infrared spectrum", "method": {"name": "r²SCAN+rVV10, from the harmonic vibrations at Γ and the Born charges, with the response to a field in r²SCAN", "program": "dft", "known_error": "In our tests of r²SCAN on 200 measured infrared and Raman lines of 41 crystals, half of the frequencies were within 1.6% and nine in ten within 7%, soft ones worst, but no intensity was compared with a measurement."}, "notes": ["By symmetry, the optical modes are 11E2, seen in Raman spectra alone; 7A1 + 10E1, seen in both Raman and infrared spectra; and 3A2 + 8B1 + 3B2, seen in neither.", "Only a few kinds of bond are examined in naming a mode's motion, so it may also stretch others.", "The lines are at their harmonic, transverse frequencies. Stability away from Γ wasn't calculated. Intensities are areas, averaged over directions and for a mole of the formula as it's written. A relative one has the largest as 100, and is null where symmetry forbids the line. Brackets give the direction of the field that is absorbed. Only the main shares of the kinetic energy are given.", "The remaining notes are on the crystal's structure and ground state.", "The gap of a halide in r²SCAN+rVV10 is typically 25 to 35% too narrow, by our tests."], "structure": {"cell": {"a": 9.968, "c": 7.487}, "sites": [["Ba", "2b", "1/3", "2/3", 0], ["Ba", "6c", 0.1955, 0.8045, 0.4349], ["O", "2b", "1/3", "2/3", 0.3333], ["Cl", "6c", 0.1448, 0.8552, 0.0325], ["Cl", "6c", 0.4716, 0.5284, 0.7199]], "relaxed_in": "r²SCAN+rVV10", "starting_structure": "a measured one from the Crystallography Open Database"}, "values": {"infrared_active_lines": 17, "strongest_line_cm-1": 339, "its_intensity_km_per_mol": 740, "total_intensity_km_per_mol": 2588, "highest_polar_longitudinal_frequency_cm-1": 374, "lines": [{"frequency_cm-1": 46, "symmetry": "E2", "relative_intensity": null, "raman_active": true, "kinetic_energy": "Ba 77%, Cl 23%"}, {"frequency_cm-1": 60, "symmetry": "A2", "relative_intensity": null, "raman_active": false, "kinetic_energy": "Ba 91%"}, {"frequency_cm-1": 60, "symmetry": "B1", "relative_intensity": null, "raman_active": false, "kinetic_energy": "Ba 83%"}, {"frequency_cm-1": 63, "symmetry": "E1 (⊥ c)", "relative_intensity": 0, "raman_active": true, "kinetic_energy": "Ba 83%, Cl 17%"}, {"frequency_cm-1": 63, "symmetry": "E2", "relative_intensity": null, "raman_active": true, "kinetic_energy": "Ba 89%"}, {"frequency_cm-1": 66, "symmetry": "B2", "relative_intensity": null, "raman_active": false, "kinetic_energy": "Ba 92%"}, {"frequency_cm-1": 71, "symmetry": "E2", "relative_intensity": null, "raman_active": true, "kinetic_energy": "Ba 77%, Cl 22%"}, {"frequency_cm-1": 80, "symmetry": "E1 (⊥ c)", "relative_intensity": 0, "raman_active": true, "kinetic_energy": "Ba 76%, Cl 23%"}, {"frequency_cm-1": 98, "symmetry": "E2", "relative_intensity": null, "raman_active": true, "kinetic_energy": "Cl 86%"}, {"frequency_cm-1": 99, "symmetry": "E1 (⊥ c)", "relative_intensity": 4, "raman_active": true, "kinetic_energy": "Cl 75%, Ba 24%"}, {"frequency_cm-1": 99, "symmetry": "B1", "relative_intensity": null, "raman_active": false, "kinetic_energy": "Cl 79%, Ba 21%"}, {"frequency_cm-1": 103, "symmetry": "E1 (⊥ c)", "relative_intensity": 1, "raman_active": true, "kinetic_energy": "Ba 93%"}, {"frequency_cm-1": 106, "symmetry": "E2", "relative_intensity": null, "raman_active": true, "kinetic_energy": "Ba 59%, Cl 41%"}, {"frequency_cm-1": 106, "symmetry": "A1 (∥ c)", "relative_intensity": 12, "raman_active": true, "kinetic_energy": "Cl 68%, Ba 32%"}, {"frequency_cm-1": 109, "symmetry": "A1 (∥ c)", "relative_intensity": 6, "raman_active": true, "kinetic_energy": "Ba 73%, Cl 25%"}, {"frequency_cm-1": 115, "symmetry": "B1", "relative_intensity": null, "raman_active": false, "kinetic_energy": "Ba 69%, Cl 30%"}, {"frequency_cm-1": 118, "symmetry": "B2", "relative_intensity": null, "raman_active": false, "kinetic_energy": "Cl 100%"}, {"frequency_cm-1": 129, "symmetry": "E2", "relative_intensity": null, "raman_active": true, "kinetic_energy": "Cl 92%"}, {"frequency_cm-1": 129, "symmetry": "E1 (⊥ c)", "relative_intensity": 54, "raman_active": true, "kinetic_energy": "Cl 83%, Ba 17%"}, {"frequency_cm-1": 133, "symmetry": "A2", "relative_intensity": null, "raman_active": false, "kinetic_energy": "Cl 100%"}, {"frequency_cm-1": 134, "symmetry": "B1", "relative_intensity": null, "raman_active": false, "kinetic_energy": "Cl 65%, Ba 35%"}, {"frequency_cm-1": 136, "symmetry": "A1 (∥ c)", "relative_intensity": 12, "raman_active": true, "kinetic_energy": "Cl 94%"}, {"frequency_cm-1": 137, "symmetry": "A1 (∥ c)", "relative_intensity": 23, "raman_active": true, "kinetic_energy": "Cl 81%, Ba 19%"}, {"frequency_cm-1": 138, "symmetry": "E2", "relative_intensity": null, "raman_active": true, "kinetic_energy": "Cl 80%, Ba 20%"}, {"frequency_cm-1": 142, "symmetry": "E1 (⊥ c)", "relative_intensity": 43, "raman_active": true, "kinetic_energy": "Cl 77%, Ba 22%"}, {"frequency_cm-1": 144, "symmetry": "E2", "relative_intensity": null, "raman_active": true, "kinetic_energy": "Cl 61%, Ba 39%"}, {"frequency_cm-1": 146, "symmetry": "B1", "relative_intensity": null, "raman_active": false, "kinetic_energy": "Ba 58%, Cl 42%"}, {"frequency_cm-1": 149, "symmetry": "E1 (⊥ c)", "relative_intensity": 0, "raman_active": true, "kinetic_energy": "Cl 94%"}, {"frequency_cm-1": 155, "symmetry": "A1 (∥ c)", "relative_intensity": 8, "raman_active": true, "kinetic_energy": "Cl 91%"}, {"frequency_cm-1": 158, "symmetry": "A1 (∥ c)", "relative_intensity": 4, "raman_active": true, "kinetic_energy": "Ba 88%"}, {"frequency_cm-1": 160, "symmetry": "E1 (⊥ c)", "relative_intensity": 0, "raman_active": true, "kinetic_energy": "Cl 98%"}, {"frequency_cm-1": 161, "symmetry": "E2", "relative_intensity": null, "raman_active": true, "kinetic_energy": "Cl 91%"}, {"frequency_cm-1": 172, "symmetry": "B1", "relative_intensity": null, "raman_active": false, "kinetic_energy": "Cl 94%"}, {"frequency_cm-1": 187, "symmetry": "B1", "relative_intensity": null, "raman_active": false, "kinetic_energy": "Cl 72%, Ba 28%"}, {"frequency_cm-1": 188, "symmetry": "A2", "relative_intensity": null, "raman_active": false, "kinetic_energy": "Cl 91%"}, {"frequency_cm-1": 190, "symmetry": "E2", "relative_intensity": null, "raman_active": true, "kinetic_energy": "Cl 91%"}, {"frequency_cm-1": 195, "symmetry": "B2", "relative_intensity": null, "raman_active": false, "kinetic_energy": "Cl 92%"}, {"frequency_cm-1": 197, "symmetry": "E1 (⊥ c)", "relative_intensity": 27, "raman_active": true, "kinetic_energy": "Cl 94%"}, {"frequency_cm-1": 313, "symmetry": "A1 (∥ c)", "relative_intensity": 54, "raman_active": true, "kinetic_energy": "O 95%", "motion": "stretches Ba–O"}, {"frequency_cm-1": 318, "symmetry": "B1", "relative_intensity": null, "raman_active": false, "kinetic_energy": "O 93%", "motion": "stretches Ba–O"}, {"frequency_cm-1": 339, "symmetry": "E1 (⊥ c)", "relative_intensity": 100, "raman_active": true, "kinetic_energy": "O 92%", "motion": "stretches Ba–O"}, {"frequency_cm-1": 341, "symmetry": "E2", "relative_intensity": null, "raman_active": true, "kinetic_energy": "O 94%", "motion": "stretches Ba–O"}]}, "ground_state": {"method": "r²SCAN+rVV10", "program": "dft", "energy_above_hull_meV_per_atom": 0, "magnetic_order": "none"}, "notes_on_the_results": {"notes": ["The Born charges, as means over directions and each element's atoms, are 2.57 for Ba, −2.52 for O and −1.30 for Cl. A line's dipole needn't follow from the mean Born charges, since their principal values run from −1.60 to −0.98 for Cl."]}, "run_times": {"this_property": ["r²SCAN+rVV10 finite-difference Γ-point phonons with their ground state (22 atoms, 3×3×3 k-mesh): 2.2 min on 16 vCPUs (AMD EPYC).", "r²SCAN DFPT permittivity and Born charges with their ground state (22 atoms, 3×3×3 k-mesh, further k-points of its own for the field's response): 21 s on 16 vCPUs (AMD EPYC).", "Together these used 41 vCPU-minutes."]}}